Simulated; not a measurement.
{"material": "amorphous Ge₂₁Se₄₀Te₃₉", "family": "selector and phase-change alloys", "design": {"base": "Se", "second": "Te", "second_percent": 39, "third": "Ge", "third_percent": 21, "fourth": null, "fourth_percent": 0}, "nominal_atomic_percent": {"Ge": 21.0, "Se": 40.0, "Te": 39.0}, "method": "One cell of this glass, which learned potentials quenched from the melt and DFT then relaxed. One cell's values scatter about the glass's. The melts were cooled under a load, which was chosen to bring six trial glasses near their measured densities. So fast a quench leaves more disorder than a real glass has, and the composition may really crystallise or unmix. VASP then calculated the cells in r²SCAN+rVV10 at one k-point, without spin. A cell counts as relaxed if no force is over 0.15 eV/Å. A learned potential proposes how the ions follow a strain or a field, and directions in which it slides are pinned. That can leave one cell's modulus a fifth too high. The moduli are Voigt's averages, an upper bound. Neighbours are counted within 0.4 Å of the sum of their covalent radii but not across four-membered rings, and their means are over the atoms. The mean bond length averages each kind of bond's median. The formation energy is from the elements' crystals and molecules, whose runs had their own cutoff and k-meshes, with no correction. The electrons' responses are plain r²SCAN's. The spectrum is of independent electrons on a finer mesh, with the empty bands raised by HSE06's shift. Tauc's line is fitted where α is 100,000 to 400,000 per cm. The index is at 1550 nm, from that spectrum alone. The index leaves out the defects' absorption, below the Tauc gap or under 0.25 eV in r²SCAN. A nearly gapless cell's index can be a fifth from the others'.", "check_against_measurements": {"summary": "Against measurements on chalcogenide films and glasses, this method's mean error, and its root-mean-square error in a change, were: density 3% low and 4% (32 cases, and 1 with no value); Young's modulus 14% low and 20% (32 cases); index 7% high and 11% (18 cases); dielectric constant κ 4% high and 24% (8 cases, and 2 with no value); Tauc gap 22% low and 29% (27 cases). Over amorphous materials of all sorts, they were 1% high and 2% for 50 bond lengths, and 1% high and 13% for 53 coordination numbers. Between like materials the Tauc gap did no better than predicting no change. There were too few cases to judge dielectric constant κ. No formation energy or thermal conductivity was compared.", "properties": {"density": {"bar": "met", "least_change_taken_as_resolved": "10%"}, "Young's modulus": {"bar": "missed, with an error in a change of 20%, against a bar of 13% and 44% for predicting no change", "least_change_taken_as_resolved": "22%"}, "refractive index": {"bar": "missed, with an error in a change of 11%, against a bar of 3.5% and 22% for predicting no change", "least_change_taken_as_resolved": "13%"}, "mean bond length": {"bar": "missed, with an error in a change of 2.7% among films, against a bar of 2% and 22% for predicting no change", "least_change_taken_as_resolved": "4%"}, "mean coordination number": {"bar": "missed, with an error in a change of 13% (15% among films), against a bar of 10% and 69% for predicting no change", "least_change_taken_as_resolved": "17%"}}, "failed": {"Tauc gap, between like materials": "an error in a change of 29%, against a bar of 9% and 24% for predicting no change"}}, "atoms_in_the_cell": {"Ge": 21, "Se": 40, "Te": 39}, "density_g_per_cm3": 4.905, "youngs_modulus_gpa": 16.466, "mean_coordination": 2.52, "mean_bond_length_angstrom": 2.549, "formation_energy_ev_per_atom": -0.059, "refractive_index": 3.345, "tauc_gap_ev": 1.067, "bulk_modulus_gpa": 15.347, "shear_modulus_gpa": 6.232, "hse06_gap_between_levels_at_gamma_ev": 0.348, "failures": ["It gave no response to a field. Its gap in r²SCAN is under 0.25 eV, which is too narrow for a finite field."], "structure_from_the_learned_potential": {"cubic_cell_side_angstrom": 14.777, "positions_angstrom": {"Ge": [[7.619, 8.465, 11.857], [2.898, 12.929, 14.52], [3.037, 11.261, 8.949], [14.503, 4.399, 3.374], [4.776, 4.462, 10.967], [12.514, 12.213, 6.104], [6.267, 5.086, 3.57], [8.46, 11.583, 0.977], [9.37, 12.161, 4.006], [10.726, 11.439, 8.376], [9.909, 3.989, 7.243], [6.512, 2.621, 6.217], [3.434, 14.188, 2.526], [2.79, 5.288, 2.038], [0.827, 10.512, 6.951], [12.268, 3.203, 13.803], [5.34, 10.377, 14.039], [4.168, 0.03, 5.406], [1.564, 5.901, 10.843], [12.911, 2.351, 5.942], [5.486, 11.282, 10.745]], "Se": [[2.308, 13.706, 12.394], [3.544, 1.485, 3.646], [14.068, 2.279, 2.375], [4.936, 4.333, 1.739], [5.901, 12.323, 12.815], [7.62, 10.31, 10.288], [3.702, 9.74, 10.619], [11.402, 10.169, 6.468], [6.414, 0.239, 6.209], [2.409, 5.882, 8.656], [12.452, 13.087, 8.334], [4.357, 3.434, 6.319], [4.801, 14.062, 0.592], [7.779, 3.389, 8.114], [10.543, 2.084, 5.922], [5.515, 8.239, 12.961], [3.146, 5.254, 12.478], [0.716, 11.688, 9.057], [6.696, 4.466, 12.334], [2.519, 14.67, 7.124], [13.326, 4.656, 5.449], [2.985, 10.575, 14.359], [13.969, 1.621, 7.96], [4.065, 12.722, 4.258], [9.217, 11.518, 13.531], [4.386, 2.232, 10.143], [10.65, 4.443, 12.256], [11.265, 13.529, 4.572], [1.349, 13.477, 1.51], [0.069, 8.343, 6.754], [4.719, 12.93, 9.227], [7.593, 3.188, 4.152], [1.849, 5.012, 4.196], [3.194, 10.437, 6.741], [6.46, 10.312, 1.32], [1.461, 4.222, 0.426], [9.991, 10.452, 2.434], [14.76, 12.089, 5.343], [0.377, 7.857, 11.448], [11.623, 4.052, 8.885]], "Te": [[11.684, 7.253, 2.068], [7.995, 6.447, 10.16], [14.211, 0.762, 4.364], [13.113, 10.905, 11.817], [8.301, 1.004, 13.347], [1.845, 1.96, 10.371], [2.008, 1.363, 13.198], [10.438, 1.973, 0.708], [8.17, 13.789, 2.338], [11.12, 9.7, 10.35], [12.676, 1.176, 11.946], [4.995, 6.301, 9.198], [10.196, 5.198, 3.184], [1.619, 2.301, 7.257], [14.367, 10.145, 2.785], [9.947, 6.522, 6.324], [6.077, 2.558, 13.939], [2.946, 9.172, 3.468], [7.199, 0.427, 10.729], [14.418, 9.204, 0.21], [7.73, 11.056, 5.756], [14.46, 4.12, 11.081], [5.571, 8.584, 4.163], [11.526, 14.178, 0.6], [8.491, 12.717, 7.842], [9.745, 0.218, 9.723], [2.807, 7.749, 1.165], [12.086, 10.752, 14.393], [8.294, 8.209, 7.955], [9.572, 8.36, 13.639], [7.97, 6.881, 2.734], [10.646, 14.001, 12.307], [11.791, 6.644, 9.054], [9.369, 5.637, 14.143], [13.341, 8.108, 4.477], [13.998, 5.673, 1.147], [14.013, 0.177, 14.203], [4.988, 6.167, 5.541], [12.872, 6.477, 11.758]]}}, "structure_relaxed_by_dft": {"cubic_cell_side_angstrom": 14.844, "positions_angstrom": {"Ge": [[7.701, 8.606, 11.806], [2.881, 12.828, 14.595], [3.065, 11.273, 8.946], [14.505, 4.406, 3.365], [4.846, 4.407, 10.918], [12.631, 12.327, 6.049], [6.231, 5.005, 3.509], [8.492, 11.683, 0.932], [9.452, 12.283, 3.973], [10.862, 11.608, 8.394], [9.826, 4.006, 7.351], [6.43, 2.583, 6.176], [3.341, 14.11, 2.584], [2.72, 5.232, 1.989], [0.811, 10.538, 6.938], [12.315, 3.263, 14.088], [5.371, 10.374, 14.036], [3.997, 0.018, 5.487], [1.658, 5.877, 11.027], [12.942, 2.567, 6.086], [5.541, 11.346, 10.733]], "Se": [[2.34, 13.669, 12.477], [3.424, 1.391, 3.641], [14.086, 2.195, 2.558], [4.825, 4.156, 1.761], [5.955, 12.336, 12.849], [7.715, 10.469, 10.238], [3.781, 9.769, 10.614], [11.495, 10.304, 6.471], [6.266, 0.206, 6.242], [2.395, 5.77, 8.784], [12.612, 13.254, 8.268], [4.298, 3.449, 6.216], [4.767, 13.92, 0.682], [7.671, 3.36, 8.097], [10.591, 2.175, 6.015], [5.601, 8.271, 12.908], [3.339, 5.173, 12.577], [0.75, 11.75, 9.043], [7.005, 4.244, 11.883], [2.363, 14.822, 7.238], [13.297, 4.83, 5.39], [3.0, 10.479, 14.326], [13.964, 2.188, 8.21], [3.862, 12.714, 4.417], [9.282, 11.742, 13.553], [4.345, 2.156, 10.25], [10.758, 4.582, 12.579], [11.358, 13.647, 4.518], [1.305, 13.376, 1.49], [0.1, 8.349, 6.632], [4.733, 12.98, 9.218], [7.564, 3.101, 4.118], [1.782, 5.056, 4.169], [3.183, 10.31, 6.791], [6.561, 10.296, 1.224], [1.405, 4.121, 0.397], [10.002, 10.538, 2.411], [0.037, 12.128, 5.295], [0.498, 7.885, 11.575], [11.293, 4.029, 9.235]], "Te": [[11.658, 7.198, 2.032], [8.031, 6.576, 10.105], [14.336, 0.905, 4.697], [13.222, 11.031, 11.835], [8.206, 0.835, 13.541], [1.82, 1.936, 10.556], [2.098, 1.24, 13.373], [10.454, 2.018, 0.821], [8.132, 13.861, 2.327], [11.283, 9.793, 10.298], [12.696, 1.281, 12.069], [4.985, 6.307, 9.194], [10.209, 5.088, 3.099], [1.603, 2.451, 7.501], [14.491, 10.148, 2.757], [10.083, 6.526, 6.423], [6.427, 2.935, 13.997], [3.051, 9.153, 3.387], [7.373, 0.38, 10.885], [14.423, 9.208, 0.178], [7.846, 11.238, 5.78], [14.588, 4.164, 11.412], [5.702, 8.585, 4.105], [11.589, 14.29, 0.56], [8.622, 12.905, 7.847], [9.939, 0.344, 9.859], [2.874, 7.677, 1.107], [12.202, 10.899, 14.426], [8.421, 8.3, 7.92], [9.649, 8.479, 13.608], [7.978, 6.784, 2.635], [10.803, 14.066, 12.465], [11.914, 6.559, 9.098], [9.208, 5.867, 14.22], [13.351, 8.187, 4.458], [13.939, 5.591, 1.084], [14.159, 0.354, 14.304], [5.064, 6.184, 5.493], [13.041, 6.561, 11.886]]}}, "run_times": ["melt and quench on a learned NEP in LAMMPS, and an anneal on PET-MAD-S 1.6, 6 runs (100 atoms): 1,373 to 1,535 s each on 4 vCPUs (AMD EPYC).", "r²SCAN+rVV10 relaxation in VASP, 6 runs (100 atoms): 944 to 3,338 s each on 16 vCPUs (AMD EPYC).", "r²SCAN response to a field in VASP (100 atoms): 6,424 s on 16 vCPUs (AMD EPYC).", "r²SCAN+rVV10 force constants in VASP (100 atoms): 749 s on 16 vCPUs (AMD EPYC).", "r²SCAN+rVV10 elastic constants in VASP, 6 runs (100 atoms): 882 to 2,083 s each on 16 vCPUs (AMD EPYC, Intel Xeon).", "HSE06 levels in VASP, 4 runs (100 atoms): 167 to 243 s each on 16 vCPUs (AMD EPYC, Intel Xeon).", "r²SCAN optical spectrum in VASP, 4 runs (100 atoms): 486 to 995 s each on 16 vCPUs (AMD EPYC, Intel Xeon).", "r²SCAN response to a field in VASP, with no result, 3 runs: 77 to 13,904 s each on 16 vCPUs (AMD EPYC, Intel Xeon)."]}